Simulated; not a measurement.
{"formula": "Mg3Zn4", "space_group": "P6_3/m", "property": "plasma frequency and Fermi velocity", "method": {"name": "r²SCAN", "program": "The DFT code and BoltzTraP2 26.3.1", "known_error": "In our tests on 28 metals, its plasma frequencies missed the measured ones by 13% in the median and were mostly too high, most of all in the magnets Fe and FeSn, at 1.7 and 2.6 times the measured."}, "notes": ["BoltzTraP2 interpolated the bands from 2058 irreducible k-points. The sums over the Fermi surface are at 300 K, without spin–orbit coupling. The plasma frequency is Drude's, unscreened. All electrons are taken to have one mean free path λ, which isn't calculated. Correlations that make electrons heavier are left out."], "values": {"plasma_frequency_eV": 5.86, "rms_fermi_velocity_1e5_m_per_s": 9.13, "resistivity_times_mean_free_path_1e-16_ohm_m2": 13.7, "lowest_plasma_frequency_eV": 5.78, "highest_plasma_frequency_eV": 6.03, "resistivity_times_mean_free_path_along_best_axis_1e-16_ohm_m2": 12.7, "resistivity_times_mean_free_path_along_worst_axis_1e-16_ohm_m2": 14.2}, "structure": {"cell": {"a": 7.771, "c": 4.534}, "sites": [["Mg", "6h", 0.4561, 0.0964, 0.25], ["Zn", "2c", "1/3", "2/3", 0.25], ["Zn", "6h", 0.0511, 0.8254, 0.25]], "relaxed_in": "r²SCAN", "starting_structure": "a calculated one from the Open Quantum Materials Database"}, "ground_state": {"method": "r²SCAN", "program": "dft", "energy_above_hull_meV_per_atom": 99, "magnetic_order": "none"}, "notes_on_the_results": {"notes": ["The plasma frequency is 5.78 eV in the ab plane and 6.03 along c, with a root mean square of 5.86. On their own k-mesh, these sums have 0.27 states per eV and atom at the Fermi level.", "The resistivity times λ is 14.2 × 10⁻¹⁶ Ω m² in the ab plane and 12.7 along c, with a harmonic mean of 13.7."]}, "run_times": {"this_property": ["r²SCAN single point with band energies, 10 runs (14 atoms, 225 k-points): from 9 s (bands at 48 k-points) to 78 s (bands at 1,029 k-points) on 16 vCPUs, summing to 4.5 min.", "BoltzTraP2, band interpolation and Boltzmann transport, 5 runs (14 atoms): from 8 s (9 bands, 48 irreducible k-points) to 47 s (10 bands, 2,058 irreducible k-points) on 4 vCPUs (AMD EPYC), summing to 1.7 min.", "Together these used 79 vCPU-minutes."]}}